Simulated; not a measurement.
{"material": "amorphous Hf₁₀Te₉₀ oxide", "nominal_atomic_percent": {"Hf": 3.33, "O": 66.67, "Te": 30.0}, "how_its_cells_were_made": "The learned potential PET-MAD-S 1.6 cooled 6 melts of about 100 atoms (starting temperature 2800 to 3100 K) at 61 to 67 K/ps, with its pressure corrected to DFT's, to 45% of their starting temperature, and then to 300 K in a few ps. VASP, in r²SCAN+rVV10 without spin, then relaxed each glass's atoms and volume at 0 K. Springs kept the hot anions from pairing. So fast a quench leaves more disorder than a real glass has, and the composition may really crystallise or unmix.", "cell": "Number 2 of 5. One cell's values scatter about the glass's.", "atoms_in_the_cell": {"Hf": 4, "O": 68, "Te": 30}, "structure": {"method": "A learned potential's quench, last relaxed in r²SCAN+rVV10 by our DFT code.", "cubic_cell_side_angstrom": 11.608, "positions_angstrom": {"Hf": [[8.75, 7.74, 10.31], [8.23, 4.28, 10.6], [5.21, 5.56, 6.33], [2.41, 2.99, 1.26]], "O": [[9.73, 5.84, 10.25], [3.31, 8.18, 0.18], [10.74, 9.61, 1.32], [10.09, 0.54, 11.25], [5.44, 6.84, 0.98], [4.29, 7.87, 9.26], [7.64, 1.53, 5.58], [0.5, 7.95, 3.26], [1.19, 7.41, 6.18], [10.83, 3.79, 2.68], [10.89, 10.7, 8.84], [7.29, 6.23, 10.63], [4.56, 2.31, 8.98], [4.08, 4.94, 7.98], [0.99, 4.48, 0.42], [4.66, 11.5, 1.35], [9.21, 5.9, 3.54], [9.1, 3.84, 6.22], [4.12, 9.02, 2.5], [10.91, 8.16, 10.41], [8.58, 7.87, 0.83], [2.01, 6.52, 10.34], [6.22, 6.77, 7.72], [6.21, 0.21, 8.91], [6.55, 6.24, 4.86], [2.85, 9.44, 5.01], [1.06, 0.77, 7.43], [5.86, 10.93, 6.33], [6.34, 3.87, 6.43], [11.31, 2.53, 5.02], [4.01, 7.23, 6.05], [2.4, 1.39, 2.59], [10.14, 8.27, 5.92], [6.8, 1.89, 1.92], [3.24, 1.63, 11.32], [8.85, 4.67, 0.99], [3.51, 4.79, 0.35], [3.17, 2.57, 6.73], [7.79, 2.2, 10.52], [7.35, 10.88, 4.13], [7.83, 4.49, 8.63], [10.66, 1.18, 2.35], [10.69, 5.77, 7.63], [3.64, 11.54, 7.77], [11.57, 3.44, 7.65], [5.44, 4.73, 2.65], [6.97, 11.47, 11.6], [4.59, 0.0, 4.0], [6.69, 8.89, 2.39], [0.8, 1.9, 0.33], [6.94, 8.72, 9.62], [4.03, 4.57, 4.99], [4.46, 2.62, 1.7], [7.43, 8.77, 6.54], [9.84, 0.26, 4.51], [9.13, 7.83, 8.34], [9.38, 8.96, 3.37], [1.49, 4.64, 5.67], [1.97, 10.91, 0.82], [3.59, 10.44, 10.33], [0.25, 10.16, 5.95], [1.96, 9.65, 7.71], [10.11, 3.41, 9.91], [2.24, 4.11, 2.92], [6.23, 4.12, 11.42], [9.08, 9.86, 10.75], [9.69, 1.05, 7.29], [7.54, 3.9, 3.57]], "Te": [[8.43, 11.46, 5.73], [5.53, 1.45, 0.49], [2.26, 0.13, 10.75], [2.57, 3.43, 4.72], [10.98, 9.99, 10.83], [3.12, 3.41, 8.39], [8.43, 9.5, 1.74], [3.09, 11.25, 2.55], [5.16, 0.99, 7.5], [7.9, 0.36, 10.06], [7.78, 3.09, 7.33], [5.9, 8.6, 8.08], [5.17, 8.8, 0.99], [11.06, 4.4, 6.06], [9.87, 2.17, 3.85], [11.25, 9.55, 3.19], [11.1, 1.0, 8.47], [2.6, 7.59, 4.87], [2.09, 11.03, 6.43], [5.64, 10.14, 4.61], [8.64, 7.3, 6.65], [11.17, 4.9, 9.3], [2.07, 6.03, 0.56], [5.83, 2.96, 3.26], [2.73, 8.52, 10.01], [10.57, 2.08, 0.61], [7.1, 5.76, 3.13], [5.43, 5.74, 10.96], [0.08, 8.67, 7.15], [10.22, 5.45, 2.02]]}}, "density": {"method": "The volume that VASP's r²SCAN+rVV10 gave after the learned potential's quench.", "known_error": "It was 4% from the measured density (root mean square) in 45 oxide glasses and dense films.", "g_per_cm3": 5.98}, "thermal_conductivity": {"method": "Calculated by the harmonic theory of Allen and Feldman, in r²SCAN+rVV10 without spin, by our plane-wave PAW DFT code. That relaxed the cell's atoms again at its volume, to 0.003 eV/Å, and found its force constants by perturbation theory, at 500 eV and Γ. They were interpolated to 4×4×4 wavevectors, with the long-ranged forces of the Born charges. A mode's diffusivity sums its couplings to the others by the heat flux, and we gave that sum's delta function a Gaussian's standard deviation of 0.91 meV, which is four spacings of the lower half of the modes. The modes have Bose–Einstein statistics, and the structure is frozen at every temperature. Anharmonicity, the long free paths of sound waves, any electrons' heat and a film's interfaces are left out.", "known_error": "It usually reads low, and it failed its check on films. For about 55 bulk oxide glasses at room temperature, it gave a median 0.8 of the measured value, and 0.65 to 1.1 for eight in ten. About a quarter of those were measured as diffusivities, which we multiplied by our own heat capacities. For 19 oxide and nitride films the median was 0.8 too, but that range was 0.5 to 1.6, and it predicted the changes between one laboratory's films no better than assuming none. In–Zn and In–Ga–Zn oxides read 0.45 to 0.75, and no oxide of Hf or Zr could be checked. Other temperatures are nearly unchecked, and the cold values can be much lower still, as Si₃N₄'s was at 100 K.", "cautions": ["Some of these results are doubtful; see the notes after them."], "at_300_k_w_per_m_k": 0.482, "along_x_y_and_z_at_300_k_w_per_m_k": [0.513, 0.462, 0.47], "by_temperature_w_per_m_k": {"100 K": 0.28, "150 K": 0.358, "200 K": 0.413, "250 K": 0.452, "300 K": 0.482, "400 K": 0.519, "500 K": 0.541, "600 K": 0.554}, "notes_on_the_results": {"cautions": ["In this cell, some interpolated modes away from Γ are imaginary, and are left out."]}}, "dielectric_response": {"method": "Perturbation theory in r²SCAN+rVV10 by our DFT code, on a shifted 2×2×2 mesh, with the ions' part from the harmonic modes at Γ. One soft mode can dominate that part in a cell.", "known_error": "These weren't themselves checked against measurements. In 356 oxide cells both constants were a median 2% above those of a method in VASP, whose static constant erred by about 25% against measured oxides. That one was 1.6 to 1.8 times too high for five of nine films with much La or Zr, and only 0.4 to 0.6 of the four highest measured constants, those of Nb₂O₅, SrTa₂O₆, LaLuO₃ and a bismuth borate.", "electronic_dielectric_constant": 4.54, "static_dielectric_constant": 18.2, "mean_born_charges_e": {"Hf": 5.64, "O": -2.19, "Te": 4.21}}, "notes_on_the_results": {"remarks": ["One melt gave no relaxation. The relaxation stalled."]}, "run_times": ["r²SCAN+rVV10 relaxation, perturbation theory with a field and Allen–Feldman sums in our DFT code (102 atoms): 1,037 s on 16 vCPUs (AMD EPYC)."]}